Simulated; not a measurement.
{"formula": "Zr3NbSn2C2", "space_group": "P3m1", "property": "Bader charges", "method": {"name": "r²SCAN, with Bader's analysis of the density", "program": "our DFT code", "known_error": "In our tests on over 100 crystals, our DFT code's and VASP's mean charges of an element differed by 0.01 e in the median, and by about 0.3 e at most, in perchlorates, where our DFT code's match a calculation with all the electrons."}, "notes": ["Sites are numbered by element in the order of the structure's list, and are given only where an element's atoms differ by 0.05 e or more.", "A Bader charge is not an oxidation state: in a salt it's usually smaller, and in an alloy it also counts how the atoms share the space.", "Our own script averages the atoms' charges, and gives any maximum of the density on a bond between two like atoms of a non-metal or metalloid to those atoms.", "Electrons between the atoms, as in an electride, count as an atom's unless the density has a maximum there.", "The values leave out spin–orbit coupling."], "values": {"mean_charges_e": {"Zr": 1.59, "Nb": 1.28, "Sn": -0.91, "C": -2.11}, "charges_of_unlike_sites_e": {"Sn1": -0.84, "Sn2": -0.99, "C1": -2.19, "C2": -2.03}, "mean_basin_volumes_Å3": {"Zr": 14.0, "Nb": 14.5, "Sn": 27.4, "C": 14.0}}, "structure": {"cell": {"a": 3.333, "c": 14.502}, "sites": [["Zr", "1a", 0, 0, 0], ["Zr", "1a", 0, 0, 0.3349], ["Zr", "1b", "1/3", "2/3", 0.5089], ["Nb", "1b", "1/3", "2/3", 0.8333], ["Sn", "1a", 0, 0, 0.676], ["Sn", "1b", "1/3", "2/3", 0.1677], ["C", "1c", "2/3", "1/3", 0.4218], ["C", "1c", "2/3", "1/3", 0.9127]], "relaxed_in": "r²SCAN", "starting_structure": "a calculated one from the Open Quantum Materials Database"}, "ground_state": {"method": "r²SCAN", "program": "our DFT code", "energy_above_hull_meV_per_atom": 12, "magnetic_order": "none"}, "run_times": {"this_property": ["Our DFT code, r²SCAN single point with Bader charges (8 atoms, 900 k-points): 41 s on 4 vCPUs (Intel Xeon)."]}}